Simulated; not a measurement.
{"formula": "ZrTi4N", "space_group": "C2/c", "property": "surface energy and work function", "of": {"face": "(2 0 -1)", "terminations": ["N, with ZrTi4 at 1.22 Å beneath it as cut", "ZrTi4, with N at 1.22 Å beneath it as cut"]}, "method": {"name": "r²SCAN on a slab", "program": "dft", "known_error": "In our r²SCAN tests, work functions were 0.2 eV too low on average and up to 0.7 (37 faces of 16 crystals), and five elements' mean surface energies within 21% of measurement; compounds' are untested."}, "notes": ["The surface stress is rough: in our test on one face of a metal, it went from 0.8 to 1.9 N/m with the mesh and the thickness.", "The cut breaks 25.4 Ti–Ti (2.84 to 3.16 Å), 10.1 Zr–Ti (2.99 to 3.11 Å), 7.6 Ti–N (2.06 to 2.08 Å) and 2.5 Zr–Zr (3.04 Å) bonds per nm², for the two new faces together.", "The slab's two sides differ, so its energy and stress are their means, and any pair of numbers is in the order of the terminations.", "The slab is bare and stoichiometric. A learned potential (PET-OMat) chose its cut and starting positions, from which r²SCAN relaxed it, with its middle held. A reconstruction may have been missed, and no other thickness was tried."], "values": {"mean_surface_energy_J_per_m2": 2.32, "work_function_eV": [4.38, 4.2], "mean_tensile_surface_stress_averaged_over_directions_N_per_m": 0.9, "outer_atoms_move_out_from_slab_middle_A": [{"N": -0.36}, {"Ti": {"least": -0.28, "greatest": -0.07}, "Zr": 0.19}]}, "structure": {"cell": {"a": 13.365, "b": 5.224, "c": 5.7, "beta": 105.36}, "sites": [["Zr", "4e", 0, 0.1026, 0.25], ["Ti", "8f", 0.1036, 0.4129, 0.9403], ["Ti", "8f", 0.2098, 0.0725, 0.6631], ["N", "4c", 0.25, 0.25, 0]], "relaxed_in": "r²SCAN", "starting_structure": "a calculated one from the Alexandria database", "slab": {"atoms": 36, "thickness_A": 14.6, "surface_cell": {"a": 5.22, "b": 7.99, "gamma": 70.9}}}, "ground_state": {"method": "r²SCAN", "program": "dft", "energy_above_hull_meV_per_atom": 54, "magnetic_order": "none"}, "notes_on_the_results": {"notes": ["Another cut of this face gives 2.32 J/m²."]}, "run_times": {"this_property": ["The learned potential PET-OMat, first guess at the structure, which DFT may not use (12 atoms): 9 s on 4 vCPUs (AMD EPYC).", "The learned potential PET-OMat, screening and relaxations of candidate slabs, 3 runs (at most 112 atoms): from 66 s (1 face) to 5.8 min (16 faces) on 16 vCPUs (AMD EPYC), summing to 8.1 min.", "r²SCAN relaxation in a fixed cell (24 atoms, 49 k-points, cell with vacuum, 9 steps): 4.0 min on 4 vCPUs (Intel Xeon).", "r²SCAN relaxation in a fixed cell, 2 runs (48 atoms, cell with vacuum): 53 s (28 k-points, 7 steps) and 1.7 min (21 k-points, 8 steps) on 16 vCPUs (AMD EPYC).", "r²SCAN single point, 2 runs: 3 s (12 atoms, 1,210 k-points) and 4 s (24 atoms, 110 k-points, cell with vacuum) on one H100 GPU.", "r²SCAN single point, 2 runs (48 atoms, cell with vacuum): 4.7 min (55 k-points) and 5.4 min (60 k-points) on 4 vCPUs.", "r²SCAN single point, 2 runs (24 atoms, 660 k-points): 52 s to 2.0 min each on 16 vCPUs.", "r²SCAN relaxation in a fixed cell, 3 runs (cell with vacuum): from 76 s (24 atoms, 42 k-points, 6 steps) to 3.5 min (72 atoms, 21 k-points, 7 steps) on 16 vCPUs (AMD EPYC), summing to 7.3 min.", "r²SCAN single point, 6 runs: from 40 s (12 atoms, 1,078 k-points) to 2.2 min (72 atoms, 44 k-points, cell with vacuum) on 16 vCPUs (AMD EPYC), summing to 7.0 min.", "Together these used 8.4 vCPU-hours and 8 s of an H100.", "These runs were for 6 cuts of its faces together."]}}